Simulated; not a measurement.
{"formula": "CdSb", "space_group": "Pbca", "property": "the gap, split-off energies, and Rashba and valley splittings of an insulator", "method": {"name": "a study of the band edges with spin–orbit coupling, starting from the crystal as relaxed in r²SCAN+rVV10", "program": "dft", "settings": {"functional": "r2SCAN"}, "run_in": "r²SCAN with spin–orbit coupling", "as_run": ["The DFT code calculated the crystal again in r²SCAN with spin–orbit coupling, self-consistently and with no atom moved."], "in_general": "The DFT code finds the band edges self-consistently with spin–orbit coupling, on the ground state's structure. A Rashba or other linear coefficient is half the slope at which the spins' branches part, from where time reversal joins them. In r²SCAN, split-off energies lie typically 5% under the measurements in Carrier and Wei (arXiv:cond-mat/0403409). One giant Rashba splitting matches Sakano's photoemission (arXiv:1205.3005). The gaps are too narrow. The DFT code gives the levels and spins. Our own scripts take their differences and slopes, and take the crystal field out of a split-off energy by Hopfield's model."}, "notes": ["The DFT code calculated the crystal again in r²SCAN with spin–orbit coupling, self-consistently and with no atom moved.", "The crystal has an inversion, which with time reversal keeps every level twofold, so no band's spins are split."], "values": {"band_gap_with_spin–orbit_coupling_in_r²SCAN_in_eV": 0.33, "split-off_energy_of_the_valence_edge_in_r²SCAN_in_eV": null, "spin_splitting_at_the_valence_edge_in_r²SCAN_in_meV": 0, "linear_coefficient_of_the_valence_edge's_spin_splitting_in_r²SCAN_in_eV_Å": 0, "share_of_Rashba's_pattern_in_the_valence_edge's_spins_in_r²SCAN_in_%": 0, "share_of_the_valence_edge's_spins_on_one_axis_in_r²SCAN_in_%": null, "overall_share_of_the_valence_edge's_spins_on_one_axis_in_r²SCAN_in_%": null, "split-off_energy_of_the_conduction_edge_in_r²SCAN_in_eV": null, "spin_splitting_at_the_conduction_edge_in_r²SCAN_in_meV": 0, "linear_coefficient_of_the_conduction_edge's_spin_splitting_in_r²SCAN_in_eV_Å": 0, "share_of_Rashba's_pattern_in_the_conduction_edge's_spins_in_r²SCAN_in_%": 0, "share_of_the_conduction_edge's_spins_on_one_axis_in_r²SCAN_in_%": null, "overall_share_of_the_conduction_edge's_spins_on_one_axis_in_r²SCAN_in_%": null, "valley_splitting_of_the_valence_edge_in_r²SCAN_in_meV": 0}, "structure": {"cell": {"a": 6.495, "b": 8.283, "c": 8.573}, "sites": [["Cd", "8c", 0.0457, 0.1207, 0.1334], ["Sb", "8c", 0.1398, 0.574, 0.8966]], "relaxed_in": "r²SCAN+rVV10", "starting_structure": "a measured one from the Crystallography Open Database"}, "notes_on_the_results": {"notes": ["Band gap with the coupling: 0.33 eV, indirect, from a point near k = (0.43, 0, 0) to a point near k = (0.27, 0.22, 0.13), against 0.35 eV without it. Here k is in the reciprocal axes of the conventional cell.", "Without the coupling, neither edge is a threefold level that lies clear of the other bands, so no split-off energy is given."]}, "run_times": {"this_calculation": ["r²SCAN single point, 2 runs (16 atoms): 10 s (24 k-points) and 25 s (96 k-points) on 4 vCPUs (Intel Xeon).", "r²SCAN single point with band energies, 3 runs (16 atoms, 54 k-points): from 13 s (bands at 29 k-points) to 23 s (bands at 85 k-points) on 16 vCPUs (Intel Xeon), summing to 51 s.", "r²SCAN single point with band energies (16 atoms, 54 k-points, bands at 7 k-points): 22 s on 4 vCPUs (Intel Xeon).", "r²SCAN+SOC single point with band energies (16 atoms, 54 k-points, with a search for the band edges over many further k-points): 22 min on 16 vCPUs (AMD EPYC).", "Together these used 6.3 vCPU-hours."]}}